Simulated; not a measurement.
{"conductor": "Ru (hcp)", "space_group": "P6_3/mmc (194)", "shape": "a free-standing (0001) film", "atoms_in_the_bare_cut's_repeat": "Ru5", "nominal_thickness_nm_at_r²SCAN's_lattice": 1.07, "series": ["The (0001) films of Ru (hcp)", "Conductors' bare films of about 1.15 nm in thickness"], "about": "The ballistic conductance counts the channels that are open along the current, with the atoms at rest. It's the most that this perfect periodic structure could pass, with ideal contacts, and isn't a resistivity: a real line conducts far less once it's longer than a mean free path, and roughness can scatter its surface's states most.", "method": "Plane-wave PAW DFT in VASP, in r²SCAN, PBEsol, RPBE and PBEsol+SOC, at 450 eV, with the datasets Ru_pv, about 15 Å of vacuum and no dipole correction. The structure is r²SCAN's, and in PBEsol and RPBE it's scaled evenly to that method's own bulk volume, without being relaxed again. PBEsol+SOC adds spin–orbit coupling to PBEsol's converged potential, without further self-consistency. The self-consistent run, which gives the work function, has a Gaussian smearing of 0.06 eV, and k-points that span 60 Å or more. In its fixed potential we took the bands and their slopes at 1278 k-points in r²SCAN, on a mesh that is 3 times as fine near the Fermi level. Our own script then continued each level linearly across its cell of that mesh, found the chemical potential at 300 K, and averaged the number of open channels over the electrons' energies. The bulk's values are calculated likewise, along the same direction. The nominal thickness is that of a layer that holds the conductor's atoms at the bulk's mean volume for an atom. The excess energy is at 0 K, over as much of the bulk crystal as its atoms make. 1 fΩ m² is 10⁻¹⁵ Ω m², and one quantum is 77.5 µS.", "structure_found_by": "It's a flat cut through the crystal. It keeps r²SCAN's bulk lattice along its plane, in the shortest repeat. PBEsol relaxed all its atoms, both as cut and from a shaken start with no symmetry. The shaken one ended no lower, to within 4 meV, so r²SCAN then relaxed the other. Longer repeats and other packings weren't searched, so it needn't be the lowest form, and a real film might reconstruct or break up. r²SCAN's relaxation has 0.1 eV of smearing, and k-points that span 40 Å or more. With those it also tried a start with parallel moments and one with mixed signs. No moment of 0.1 μB stayed that lowers the cell by 3 meV, so the final runs start with no spin.", "tests": "Our sums gave free electrons' exact conductance within 1% in one, two and three dimensions, but they can miscount at a node or a small gap, usually upwards, unless the mesh there is very fine. Several metals' bulk conductances are within about 1% of those that a second code, our DFT code, gave by another method, and CoSi's and CuAl2's within 3%. A finer mesh moved most tested bulks' by at most about 1%. In seven films, of Cu, Ru, Mo, NiAl, MoP, CoSi and NbAs, a cutoff of 600 eV, 5 Å more vacuum, denser k-points or a finer mesh for the bands moved r²SCAN's conductance by at most 1.1%, its excess energy by 0.4% and its work function by 0.03 eV (0.7%). ", "lab_check": "The conductance hasn't been checked against measurements. The work functions missed our check, on 24 clean faces of ten elements, in films of 1.5 nm or more, against Derry, Kern and Worth's recommended values (as arXiv:1902.07811 quotes them). On average r²SCAN's were 0.28 eV (5.9%) off, PBEsol's 0.20 eV (4.2%) and RPBE's 0.41 eV (8.7%), mostly too low, where our mark was 5%. Their changes between faces were 38 to 43% off, against a mark of 35%, though about 89% had the right sign.", "results": {"r²SCAN": {"ballistic_conductance_along": {"[11-20]": {"in_quanta_of_2e2_over_h_per_nm_of_width": 24.3, "per_area_of_the_cross_section_per_fOhm_m2": 1.77, "the_bulk's_per_fOhm_m2": 1.46, "over_the_bulk's": 1.21, "quanta_with_the_chemical_potential_shifted_by_eV": {"-0.2": 22.2, "-0.1": 23.5, "+0.1": 25.3, "+0.2": 25.2}, "conductivity_over_the_bulk's_if_all_states_had_one_lifetime": 1.01}, "[1-100]": {"in_quanta_of_2e2_over_h_per_nm_of_width": 23.9, "per_area_of_the_cross_section_per_fOhm_m2": 1.74, "the_bulk's_per_fOhm_m2": 1.41, "over_the_bulk's": 1.23, "quanta_with_the_chemical_potential_shifted_by_eV": {"-0.2": 22.0, "-0.1": 23.3, "+0.1": 24.9, "+0.2": 24.7}, "conductivity_over_the_bulk's_if_all_states_had_one_lifetime": 1.01}}, "density_of_states_at_the_chemical_potential_per_eV_and_atom_of_the_conductor": 1.13, "the_bulk's_density_of_states": 0.771, "work_function_eV": 4.93, "excess_energy_eV_per_atom": 0.452, "excess_energy_per_nominal_surface_J_m2": 2.85}, "PBEsol": {"lengths_scaled_by": 0.9942, "ballistic_conductance_along": {"[11-20]": {"in_quanta_of_2e2_over_h_per_nm_of_width": 24.8, "per_area_of_the_cross_section_per_fOhm_m2": 1.81, "the_bulk's_per_fOhm_m2": 1.47, "over_the_bulk's": 1.23, "quanta_with_the_chemical_potential_shifted_by_eV": {"-0.2": 22.3, "-0.1": 23.8, "+0.1": 25.6, "+0.2": 25.5}, "conductivity_over_the_bulk's_if_all_states_had_one_lifetime": 1.02}, "[1-100]": {"in_quanta_of_2e2_over_h_per_nm_of_width": 24.3, "per_area_of_the_cross_section_per_fOhm_m2": 1.78, "the_bulk's_per_fOhm_m2": 1.42, "over_the_bulk's": 1.26, "quanta_with_the_chemical_potential_shifted_by_eV": {"-0.2": 22.0, "-0.1": 23.5, "+0.1": 25.2, "+0.2": 25.1}, "conductivity_over_the_bulk's_if_all_states_had_one_lifetime": 1.02}}, "density_of_states_at_the_chemical_potential_per_eV_and_atom_of_the_conductor": 1.19, "the_bulk's_density_of_states": 0.777, "work_function_eV": 5.07, "excess_energy_eV_per_atom": 0.479, "excess_energy_per_nominal_surface_J_m2": 3.05}, "RPBE": {"lengths_scaled_by": 1.0099, "ballistic_conductance_along": {"[11-20]": {"in_quanta_of_2e2_over_h_per_nm_of_width": 24.2, "per_area_of_the_cross_section_per_fOhm_m2": 1.74, "the_bulk's_per_fOhm_m2": 1.43, "over_the_bulk's": 1.21, "quanta_with_the_chemical_potential_shifted_by_eV": {"-0.2": 21.8, "-0.1": 23.4, "+0.1": 25.2, "+0.2": 25.1}, "conductivity_over_the_bulk's_if_all_states_had_one_lifetime": 1.01}, "[1-100]": {"in_quanta_of_2e2_over_h_per_nm_of_width": 23.8, "per_area_of_the_cross_section_per_fOhm_m2": 1.71, "the_bulk's_per_fOhm_m2": 1.38, "over_the_bulk's": 1.24, "quanta_with_the_chemical_potential_shifted_by_eV": {"-0.2": 21.6, "-0.1": 23.1, "+0.1": 24.8, "+0.2": 24.7}, "conductivity_over_the_bulk's_if_all_states_had_one_lifetime": 1.01}}, "density_of_states_at_the_chemical_potential_per_eV_and_atom_of_the_conductor": 1.24, "the_bulk's_density_of_states": 0.845, "work_function_eV": 4.74, "excess_energy_eV_per_atom": 0.392, "excess_energy_per_nominal_surface_J_m2": 2.42}, "PBEsol+SOC": {"lengths_scaled_by": 0.9942, "ballistic_conductance_along": {"[11-20]": {"in_quanta_of_2e2_over_h_per_nm_of_width": 24.4, "per_area_of_the_cross_section_per_fOhm_m2": 1.78, "the_bulk's_per_fOhm_m2": 1.46, "over_the_bulk's": 1.22, "quanta_with_the_chemical_potential_shifted_by_eV": {"-0.2": 22.0, "-0.1": 23.5, "+0.1": 25.4, "+0.2": 25.3}, "conductivity_over_the_bulk's_if_all_states_had_one_lifetime": 0.999}, "[1-100]": {"in_quanta_of_2e2_over_h_per_nm_of_width": 24.1, "per_area_of_the_cross_section_per_fOhm_m2": 1.76, "the_bulk's_per_fOhm_m2": 1.41, "over_the_bulk's": 1.25, "quanta_with_the_chemical_potential_shifted_by_eV": {"-0.2": 22.0, "-0.1": 23.4, "+0.1": 25.0, "+0.2": 24.8}, "conductivity_over_the_bulk's_if_all_states_had_one_lifetime": 0.999}}, "density_of_states_at_the_chemical_potential_per_eV_and_atom_of_the_conductor": 1.18, "the_bulk's_density_of_states": 0.78}}, "agreement_on_the_conductance_per_area": {"[11-20]": {"range_across_methods_as_percent_of_their_mean": 4, "it_is": "above the bulk's in every method"}, "[1-100]": {"range_across_methods_as_percent_of_their_mean": 4, "it_is": "above the bulk's in every method"}}, "inside_the_film": {"about": "In r²SCAN. The shares of the conductance along [11-20] weigh each state by its projections on the atoms' spheres, which favour d orbitals.", "layers": 5, "spacings_of_the_top_layers_in_the_bulk_and_here_A": [[2.132, 2.056], [2.132, 2.144], [2.132, 2.144]], "percent_of_the_conductance_by_layer_from_the_top": [["Ru", 25.4], ["Ru", 15.9], ["Ru", 17.4], ["Ru", 15.9], ["Ru", 25.4]]}, "structure_in_r²SCAN": {"repeat_A": [[2.7086, 0.0, 0.0], [1.3543, 2.3458, 0.0]], "currents'_directions": {"[11-20]": [1.0, 0.0, 0.0], "[1-100]": [0.0, -1.0, 0.0]}, "atoms_A": [["Ru", 1.354, 0.782, 7.549], ["Ru", 2.709, 1.564, 9.606], ["Ru", 1.354, 0.782, 11.75], ["Ru", 2.709, 1.564, 13.894], ["Ru", 1.354, 0.782, 15.951]]}, "run_times": ["r²SCAN relaxation of a bulk crystal, in VASP, 2 runs (2 atoms): 24 to 67 s each on 16 vCPUs (AMD EPYC).", "r²SCAN bands of a bulk crystal, in VASP (2 atoms): 178 s on 16 vCPUs (AMD EPYC).", "PBEsol relaxation of a bulk crystal, in VASP, 2 runs (2 atoms): 9 to 29 s each on 16 vCPUs (AMD EPYC).", "PBEsol bands of a bulk crystal, in VASP (2 atoms): 74 s on 16 vCPUs (AMD EPYC).", "RPBE relaxation of a bulk crystal, in VASP, 2 runs (2 atoms): 18 to 44 s each on 16 vCPUs (AMD EPYC, Intel Xeon).", "RPBE bands of a bulk crystal, in VASP (2 atoms): 67 s on 16 vCPUs (AMD EPYC).", "PBEsol bands with spin–orbit coupling of a bulk crystal, in VASP (2 atoms): 340 s on 16 vCPUs (AMD EPYC).", "PBEsol relaxation of a film, in VASP, 2 runs (5 atoms): 49 to 176 s each on 16 vCPUs (AMD EPYC).", "r²SCAN relaxation of a film, in VASP (5 atoms): 162 s on 16 vCPUs (AMD EPYC).", "r²SCAN single point of a film, in VASP, 2 runs (5 atoms): 166 to 173 s each on 16 vCPUs (AMD EPYC, Intel Xeon).", "r²SCAN bands of a film, in VASP (5 atoms): 1,468 s on 16 vCPUs (AMD EPYC).", "r²SCAN single point of a bulk crystal, in VASP (2 atoms): 41 s on 16 vCPUs (AMD EPYC).", "PBEsol bands of a film, in VASP (5 atoms): 755 s on 16 vCPUs (AMD EPYC).", "PBEsol single point of a bulk crystal, in VASP (2 atoms): 17 s on 16 vCPUs (AMD EPYC).", "RPBE bands of a film, in VASP (5 atoms): 357 s on 16 vCPUs (AMD EPYC).", "RPBE single point of a bulk crystal, in VASP (2 atoms): 25 s on 16 vCPUs (Intel Xeon).", "PBEsol bands with spin–orbit coupling of a film, in VASP (5 atoms): 3,565 s on 16 vCPUs (AMD EPYC)."]}